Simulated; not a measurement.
{"formula": "PbS", "space_group": "Fm-3m", "property": "vacancy", "of": {"defect": "S vacancy", "charge": 0}, "method": {"name": "r²SCAN+rVV10 supercell, relaxed in a fixed cell", "program": "dft", "known_error": "In 25 pure metals the vacancy's energy was 0.3 eV from the measured one on average and up to 1.1 eV off, and five vacancies other than O's in compounds with a gap were 0.2 to 1.1 eV too low; no alloy or metallic compound was checked, and of magnetic compounds only two oxides, whose O vacancies were 0.3 and 0.9 eV too high."}, "notes": ["It is in a supercell of 64 atoms that repeats every 11.9 Å.", "In the compound the chemical potential of S is at most its element's, and wherever it is lower, the vacancy costs less by as much.", "Only the neutral defect was calculated, though in a crystal with a gap a charged one may cost less.", "The values leave out spin–orbit coupling.", "The remaining notes are on the crystal's structure and ground state.", "The ground state's two gaps alone don't show whether spin–orbit coupling has inverted the bands.", "Without spin–orbit coupling, the gap in r²SCAN+rVV10 of a compound of Pb, Bi or Po can be far wider than the real one, as it is in PbTe and Bi₂Te₃.", "With spin–orbit coupling a gap in r²SCAN+rVV10 is usually too narrow, unless the bands are inverted, so it needn't be nearer the real one than the gap without."], "values": {"formation_energy_with_its_atom_put_in_its_element_eV": 2.47, "element_as": "orthorhombic S₈ (space group Fddd)", "change_of_net_moment_muB": 0.0}, "structure": {"cell": {"a": 5.941}, "sites": [["Pb", "4a", 0, 0, 0], ["S", "4b", 0.5, 0.5, 0.5]], "relaxed_in": "r²SCAN+rVV10", "starting_structure": "a measured one from the Crystallography Open Database"}, "ground_state": {"method": "r²SCAN+rVV10", "program": "dft", "energy_above_hull_meV_per_atom": 0, "magnetic_order": "none"}, "notes_on_the_results": {"notes": ["With no atom moved, it would take 2.50 eV in a run without spin, and perhaps less with spin.", "Relaxing moves the nearest atoms: 6 Pb by 0.05 Å inwards on average.", "The crystal's gap in r²SCAN+rVV10 is 0.59 eV, and the vacancy leaves no level deep in it, and no free electrons or holes. Its filled levels lie in the valence band or near it, so any electrons that it frees have gone there.", "A learned potential (PET-OMat) gave DFT its first guess, and found no other low minimum by pushing the atoms around this vacancy."]}, "run_times": {"this_property": ["The learned potential PET-OMat, relaxations of a supercell with a vacancy (63 atoms, 1 defect position): 46 s on 16 vCPUs (AMD EPYC).", "r²SCAN+rVV10 relaxation in a fixed cell, 2 runs (2×2×2 k-mesh, 3 steps): 82 s (64 atoms) and 3.0 min (63 atoms) on 16 vCPUs.", "r²SCAN+rVV10 single point, 4 runs (63 atoms): from 39 s (2×2×2 k-mesh) to 1.7 min (2×2×2 k-mesh, spin-polarised) on 16 vCPUs, summing to 4.4 min.", "r²SCAN+rVV10 single point, 2 runs (2 atoms): 3 s (256 k-points) and 5 s (1,024 k-points) on 4 vCPUs (Intel Xeon).", "Together these used 2.6 vCPU-hours.", "Its runs, timed or not, include those on the perfect crystal, but not any shared ones behind its element's energy."]}}